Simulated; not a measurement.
{"series": "A molecule breaks one of a surface atom's bonds (the etchant: F₂; the proton's relay: none; the surface: Si(100)-(2×1), with one H on each dimer atom; the site: 1; the bond: to *SiH (a dimer bond); the atom's end groups: H; the atom's bonds to the solid: 3)", "what_changes": "the dopant", "about": "These values are gathered from the members' own records, and the series may have further members that aren't given here. A pair of members is compared in the methods that have both. The methods disagree on it if two put it in opposite orders, each by more than any stated margin, and it's otherwise too close to tell if one is within that margin. Signs are counted likewise. A percentage is null where the mean size is within the margin. Agreement between methods doesn't show that they're right.", "quantities": [{"quantity": "the reaction energy, in eV", "methods_and_checks": ["Plane-wave PAW DFT on slabs in the DFT code, with no zero-point terms. A learned potential proposed the structures, r²SCAN+rVV10 converged them, and any other method is a single point on those. Where 17 saddles from the same search were set against experiments, mostly for small molecules on silicon and metals, r²SCAN+rVV10's energy from the gas was off by 0.38 eV on average (70% of their mean size), and too low in 16. Against seven measured activation energies of eliminations from silanes, halodisilanes and germanes in the gas, r²SCAN+rVV10 with zero-point terms was off by 0.18 eV on average (8%), and missed our mark on the changes between like reactions (0.28 eV off, or about 100% of their mean size). On those molecules ωB97M-V (7%) and CCSD(T) (5%) met our marks. The highest step of one atom's removal didn't predict the measured activation energies of eight whole etches of Si and SiO₂, and missed our mark. Three of those, all by halogens or their atoms, had a stage for which no path to a stable product was found, and the other five were off by 0.8 eV on average (about 80%). RPBE has no dispersion term, so can put a state that dispersion binds, as it does a large adsorbed molecule, far too high. The methods' agreement is therefore also counted without it. One dopant atom in so small a slab is very heavy doping (about 2% of its Si atoms), with no depletion layer. Where its carrier leaves the band for the reacting site, the k-mesh is coarse: in the DFT code a finer one lowered two such barriers on B-doped Si by 0.09 eV (6%)."], "members": [{"member": "As", "note": "Its own record lists a doubt. A search for the etchant's first reaction there has a record of its own.", "r²SCAN+rVV10": -7.74, "HSE06-D3(BJ)": -7.56, "rev-vdW-DF2": -7.38, "RPBE": -6.81}, {"member": "P", "note": "Its own record lists a doubt. A search for the etchant's first reaction there has a record of its own.", "r²SCAN+rVV10": -7.69, "HSE06-D3(BJ)": -7.5, "rev-vdW-DF2": -7.33, "RPBE": -6.75}, {"member": "none", "note": "Its own record lists a doubt. A search for the etchant's first reaction there has a record of its own. It's to the lowest product found. The first search's product gives -7.86 eV in r²SCAN+rVV10.", "r²SCAN+rVV10": -7.94, "HSE06-D3(BJ)": -7.77, "rev-vdW-DF2": -7.57, "RPBE": -6.98, "ωB97M-V": -8.06}], "agreement": {"margin": 0.03, "all methods but RPBE": {"on_each_member's_sign": {"agree": 3, "disagree": 0}, "on_each_pair's_order": {"agree": 3, "disagree": 0}}, "all methods": {"on_each_member's_sign": {"agree": 3, "disagree": 0}, "on_each_pair's_order": {"agree": 3, "disagree": 0}}, "HSE06-D3(BJ) against r²SCAN+rVV10": {"on_each_member's_sign": {"agree": 3, "disagree": 0}, "on_each_pair's_order": {"agree": 3, "disagree": 0}, "mean_difference": 0.18, "mean_absolute_difference_as_percent_of_the_mean_size": 2.3, "mean_absolute_difference_in_changes_between_members_as_percent_of_their_mean_size": 8.0}, "rev-vdW-DF2 against r²SCAN+rVV10": {"on_each_member's_sign": {"agree": 3, "disagree": 0}, "on_each_pair's_order": {"agree": 3, "disagree": 0}, "mean_difference": 0.363, "mean_absolute_difference_as_percent_of_the_mean_size": 4.7, "mean_absolute_difference_in_changes_between_members_as_percent_of_their_mean_size": 4.0}, "RPBE against r²SCAN+rVV10": {"on_each_member's_sign": {"agree": 3, "disagree": 0}, "on_each_pair's_order": {"agree": 3, "disagree": 0}, "mean_difference": 0.943, "mean_absolute_difference_as_percent_of_the_mean_size": 12.1, "mean_absolute_difference_in_changes_between_members_as_percent_of_their_mean_size": 12.0}}}]}